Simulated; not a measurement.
{"formula": "WMo", "space_group": "P2_1/m", "property": "Bader charges", "method": {"name": "r²SCAN, with Bader's analysis of the density", "program": "our DFT code", "known_error": "In our tests on over 100 crystals, our DFT code's and VASP's mean charges of an element differed by 0.01 e in the median, and by about 0.3 e at most, in perchlorates, where our DFT code's match a calculation with all the electrons."}, "notes": ["A Bader charge is not an oxidation state: in a salt it's usually smaller, and in an alloy it also counts how the atoms share the space.", "Our own script averages the atoms' charges, and gives any maximum of the density on a bond between two like atoms of a non-metal or metalloid to those atoms.", "Electrons between the atoms, as in an electride, count as an atom's unless the density has a maximum there.", "The values leave out spin–orbit coupling."], "values": {"mean_charges_e": {"W": -0.11, "Mo": 0.11}, "mean_basin_volumes_Å3": {"W": 16.5, "Mo": 15.1}}, "structure": {"cell": {"a": 2.737, "b": 4.468, "c": 5.242, "beta": 100.05}, "sites": [["W", "2e", 0.1273, 0.25, 0.375], ["Mo", "2e", 0.6233, 0.25, 0.8746]], "relaxed_in": "r²SCAN", "starting_structure": "a calculated one from the Alexandria database"}, "ground_state": {"method": "r²SCAN", "program": "our DFT code", "energy_above_hull_meV_per_atom": 8, "magnetic_order": "none"}, "notes_on_the_results": {"notes": ["The remaining notes are on the crystal's structure and ground state.", "The crystal lies 8 meV per atom above another structure of this formula, one from OQMD in space group Pm-3m."]}, "run_times": {"this_property": ["Our DFT code, r²SCAN single point with Bader charges (4 atoms, 3,420 k-points): 14 s on 16 vCPUs (AMD EPYC)."]}}